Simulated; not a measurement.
{"formula": "Al3TiN4", "space_group": "Pm-3m", "property": "dilute substitutional solute", "of": {"solute": "Si"}, "method": {"name": "r²SCAN supercell, relaxed in a fixed cell and corrected for its strain", "program": "dft", "known_error": "In pure non-magnetic metals, plain r²SCAN missed 22 measured heats of solution by 0.13 eV on average and up to 0.5, 32 changes of volume by 0.6 Å³ and up to 3.8, with transition metals' the worst, and 18 bindings with a vacancy by 0.07 eV and up to 0.2, and all three heats at saturation were 0.3 to 0.7 eV too high; no compound was checked; no magnet was checked in this functional."}, "notes": ["One atom of Si took the place of one of Ti or Al or N in a ferromagnetic supercell of 96 atoms that repeats every 10.1 Å, and the atoms were relaxed in the fixed cell. Each of four unlike sites was calculated.", "No site between the atoms was calculated. Each relaxation kept its starting symmetry, so a lower form with less would have been missed. Zero-point motion and the entropy of vibrations are left out.", "An element's sites are numbered in the order in which the structure lists them."], "caution": "The crystal's structure or ground state is in some doubt; see the notes after the results.", "values": {"replaces": "Ti", "heat_of_solution_from_its_element_eV": -0.47, "chemical_potential_of_the_replaced_atom_for_that_heat_from_its_element_eV": -2.86, "heat_of_solution_at_saturation_eV": 0.74, "change_of_volume_Å3_per_solute_atom": -4.9}, "structure": {"cell": {"a": 4.109}, "sites": [["Al", "3c", 0, 0.5, 0.5], ["Ti", "1a", 0, 0, 0], ["N", "1b", 0.5, 0.5, 0.5], ["N", "3d", 0.5, 0, 0]], "relaxed_in": "r²SCAN", "starting_structure": "an ordered model of a disordered alloy, made by putting other elements into a structure from the Materials Project or the Crystallography Open Database and relaxing it with the learned potential PET-OMat"}, "ground_state": {"method": "r²SCAN", "program": "dft", "energy_above_hull_meV_per_atom": 293, "magnetic_order": "ferromagnetic", "kind_of_order_is_decided_in_this_method": false}, "notes_on_the_results": {"notes": ["Its heat of solution on Ti is −0.47 eV, counted from Si (space group Fd-3m), so dissolving it gives off heat. That is for the growth of the host that favours the solute most, with a chemical potential, counted from the element at 0 K, of −2.86 eV for Ti, in equilibrium with N₂ gas at 1000 K and 1 bar and solid AlN from the Materials Project. It would be 1.31 eV on Al, 6.07 eV on N1 and 6.24 eV on N2, in the growth that favours each. So those differences aren't site preferences. In a growth in which the host is poorest in Ti, the Si prefers the site of Ti to that of Al by 1.78 eV. In a growth in which the host is poorest in Al, the Si prefers the site of Ti to that of Al by 1.78 eV. In a growth in which the host is poorest in N, the Si prefers the site of Ti to that of Al by 1.78 eV. At saturation the heat on Ti is 0.74 eV, with chemical potentials, counted from the elements at 0 K, of 0.00 eV for Si and −1.64 eV for Ti, in equilibrium with elemental Si, solid AlN from the Materials Project and solid Si₃N₄ from the Materials Project. The higher that is, the less dissolves. The host lies 293 meV per atom above its competing phases, which set the chemical potentials. Its own atoms' are on average that much higher, and one element's may be several times that, which would shift the heats.", "Relaxing moves the nearest atoms: 6 N by 0.14 Å inwards on average. By the cell's stress and the host's bulk modulus, each atom of Si would shrink the crystal by 4.9 Å³, or 57% of a mean atom's volume. For the fixed cell's strain, 0.02 eV has been taken off its energy there. The Si itself has next to no moment. The cell has a net moment of 1.07 μB.", "The remaining notes are on the crystal's structure and ground state.", "The magnetic order is undecided, since the lowest states are too close to rank with confidence. DFT often gives a metal weak moments that the real one lacks, so this one's may not be real."]}, "run_times": {"this_property": ["Choice of a supercell: 2 s on 16 vCPUs (AMD EPYC).", "r²SCAN single point, 6 runs (8 atoms, 2,304 k-points, spin-polarised): 57 to 65 s each on 4 vCPUs, summing to 6.1 min.", "r²SCAN single point, 4 runs (96 atoms, 192 k-points): from 2.6 min to 4.8 min (spin-polarised) on 16 vCPUs (AMD EPYC), summing to 15 min.", "r²SCAN relaxation in a fixed cell, 15 runs (96 atoms, 3×3×3 k-mesh, spin-polarised): from 59 s to 3.2 min (both of those: 5 steps) on 16 vCPUs, summing to 27 min.", "Together these used 12 vCPU-hours.", "Its runs, timed or not, include those on the perfect crystal, but not any shared ones behind its elements' energies and its competing phases."]}}